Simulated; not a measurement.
{"formula": "MgCdS2", "space_group": "I-42d", "property": "second-order optical susceptibility", "method": {"name": "r²SCAN perturbation theory to third order, for the electrons at low frequency with the ions held", "program": "The DFT code, with our own scripts for the figures over directions", "known_error": "In our tests on 17 crystals with gaps over 1.5 eV in r²SCAN, a main entry was typically 15% from the one measured with infrared light and at worst 3 times it, in NaNO₂, and small entries were far rougher."}, "notes": ["The response has local fields but no excitons, and keeps r²SCAN's own gap, which is about 2.7 eV on its k-mesh, though a mesh can miss the band edges.", "d is half of χ⁽²⁾, in Voigt's notation with x, y and z along a, b and c. Symmetry, and Kleinman's at low frequency, gives the entries that aren't listed, and all change sign in the inverted crystal.", "A powder's d is Kurtz and Perry's root mean square over orientations, which ignores phase matching. The largest d is a size, without its sign.", "A direction in square brackets is a lattice vector's.", "The remaining notes are on the crystal's structure and ground state.", "The gap in r²SCAN is typically 20 to 30% too narrow, by our tests."], "values": {"powder_d_pm_per_V": 5.62, "largest_d_with_pump_and_harmonic_polarised_alike_pm_per_V": 7.67, "light_polarised_for_that_d": "along [221]", "d_pm_per_V": {"d14": 6.65}, "refractive_indices_for_light_polarised": {"across c": 2.122, "along c": 2.12}, "miller_ratio_pm_per_V": 0.131}, "structure": {"cell": {"a": 5.763, "c": 11.54}, "sites": [["Mg", "4a", 0, 0, 0], ["Cd", "4b", 0, 0, 0.5], ["S", "8d", 0.2351, 0.25, 0.125]], "relaxed_in": "r²SCAN", "starting_structure": "a calculated one from the Alexandria database"}, "ground_state": {"method": "r²SCAN", "program": "dft", "energy_above_hull_meV_per_atom": 16, "magnetic_order": "none"}, "notes_on_the_results": {"notes": ["Miller's ratio is the powder's d over the cube of the mean linear susceptibility. The run bounds its own numerical error at 0.01 pm/V in an entry of d."]}, "run_times": {"this_property": ["r²SCAN DFPT Raman tensors and χ⁽²⁾ with their ground state (8 atoms, 4×4×4 k-mesh, 7×7×7 k-mesh for the density and further k-points of its own for the field's response): 1.9 min on 16 vCPUs (Intel Xeon)."]}}